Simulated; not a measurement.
{"formula": "BaZn2As2", "space_group": "Pnma", "property": "point defect", "of": {"defect": "K on Ba's site"}, "method": {"name": "r²SCAN supercell at one k-point, searched from several starting structures in PBEsol, corrected for its size, and set against HSE06's band edges", "program": "VASP 6.6.1, with our DFT code for the band edges and the permittivity, and pydefect 0.10.1 for the correction", "known_error": "Twenty-four acceptors' levels were 0.26 eV from measured ones on average, and mostly too deep; formation energies were 0.5 eV off for Schottky and Frenkel pairs, nearly all in halides, and a like calculation of neutral oxygen vacancies was 0.8 eV off."}, "notes": ["Charges from +1 to −1 were calculated, in a supercell of 60 atoms whose images lie 10.0 Å apart. There, at one mean-value k-point, away from Γ, VASP relaxed eight defect structures with PBEsol, and then, with r²SCAN, the best at each charge that the defect held. A relaxation stops, often at its first step in the second functional, once it is predicted to gain under 4 meV more in the first or 8 meV in the second, and that gain is counted. One that runs out of steps may have up to 50 meV left. The size correction (after Kumagai and Oba) uses a static permittivity of 19 to 24 by axis, from our DFT code's perturbation theory with r²SCAN. That functional gives this crystal a direct gap of only 0.54 eV, so the permittivity is a rough one, from a coarse k-mesh that avoids the points of high symmetry.", "Only the nearest neighbours are listed, so longer bonds may be left out."], "caution": "The crystal's structure or ground state is in some doubt; see the notes after the results.", "structure": {"cell": {"a": 10.032, "b": 4.246, "c": 10.874}, "sites": [["Ba", "4c", 0.247, 0.25, 0.3262], ["Zn", "4c", 0.048, 0.25, 0.6172], ["Zn", "4c", 0.099, 0.25, 0.0505], ["As", "4c", 0.3504, 0.25, 0.0399], ["As", "4c", 0.4788, 0.25, 0.6595]], "relaxed_in": "r²SCAN", "starting_structure": "a measured one from the Crystallography Open Database"}, "values": {"host_band_gap_eV": 0.78, "stable_charges": [0, -1], "transition_levels": [{"charges": "0/-1", "above_valence_band_eV": 0.01, "below_conduction_band_eV": 0.77, "kind": "shallow acceptor"}], "formation_energy_with_fermi_level_at_valence_band_top_eV": {"0": -0.08, "-1": -0.07}, "formation_energy_with_fermi_level_in_mid_gap_eV": -0.47, "growth_for_these_energies": {"favours_the_defect": "most", "chemical_potentials_from_elements_at_0_K_eV": {"K": -1.32, "Ba": -3.21}, "in_equilibrium_with": ["solid ZnAs₂ from the Materials Project", "solid KZn₄As₃ from our own calculations", "solid KZnAs from the Materials Project"]}}, "ground_state": {"method": "r²SCAN", "program": "our DFT code", "energy_above_hull_meV_per_atom": 0, "magnetic_order": "none"}, "notes_on_the_results": {"notes": ["Aligned by the mean electrostatic potential, HSE06's valence-band top lies 0.17 eV below r²SCAN's, and its conduction-band bottom 0.10 eV above r²SCAN's, whose gap is 0.51 eV with the supercell's settings. Unless it is said below, a deep level stays put while those edges move, so its depth changes by that edge's shift.", "The level (0/−1) is shallow: no deeper state of its hole was found by a search that began in PBEsol, and a hydrogen-like model with a calculated band mass of 0.32 free-electron masses binds it by under 0.01 eV.", "At a charge of −1, it has 9 Zn at 3.28 to 3.75 Å, 7 As at 3.29 to 3.62 Å and 2 Ba at 4.19 Å, where Ba had 7 As at 3.28 to 3.60 Å, 9 Zn at 3.35 to 3.78 Å and 2 Ba at 4.25 Å.", "When neutral it costs about nothing, so it mixes freely with the host.", "The remaining notes are on the crystal's structure and ground state.", "Learned potentials relaxed some other structures of this formula and put them higher, and DFT didn't calculate them, so one may still be lower.", "At its size, the gap in r²SCAN is typically 20 to 40% too narrow, by our tests, and can be under half the real one."]}, "run_times": {"this_property": ["Our DFT code, r²SCAN single point (20 atoms, 24 k-points): 17 s on 4 vCPUs (Intel Xeon 6975P-C).", "Our DFT code, HSE06 single point (20 atoms, 32 k-points): 1.8 min on 32 vCPUs (AMD EPYC).", "Our DFT code, r²SCAN single point with band energies (20 atoms, 63 k-points, bands at 4 k-points): 18 s on 4 vCPUs (AMD EPYC 9R45).", "Our DFT code, r²SCAN DFPT permittivity and Born charges with their ground state (20 atoms, 20 k-points): 46 s on one H100 GPU.", "Our DFT code, r²SCAN DFPT Γ-point phonons with their ground state (20 atoms, 20 k-points): 24 min on 16 vCPUs (AMD EPYC).", "pydefect, finite-size charge corrections, 7 runs: 2 to 4 s each on 4 vCPUs (AMD EPYC), summing to 20 s.", "Its runs, timed or not, include those on the perfect crystal, and any on an element, but not those behind its hull of competing phases."]}}